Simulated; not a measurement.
{"formula": "AsS", "space_group": "Pbcn", "property": "point defect", "of": {"defect": "F on S's site", "site": ["S", "8d", 0.1339, 0.1153, 0.4487]}, "method": {"name": "r²SCAN+rVV10 supercell at one k-point, searched from several starting structures in PBEsol, corrected for its size, and set against HSE06's band edges", "program": "VASP 6.6.1, with our DFT code for the band edges and the permittivity, and pydefect 0.10.1 for the correction"}, "notes": ["Charges from +1 to −1 were calculated, in a supercell of 128 atoms whose images lie 12.8 Å apart. There, at one mean-value k-point, away from Γ, VASP relaxed 14 defect structures with PBEsol, and then, with r²SCAN+rVV10, the best at each charge that the defect held. A relaxation stops, often at its first step in the second functional, once it is predicted to gain under 4 meV more in the first or 8 meV in the second, and that gain is counted. One that runs out of steps may have up to 50 meV left. The size correction (after Kumagai and Oba) uses a static permittivity of 8.9 to 16.7 by axis. Of three sites it is on the one that is lowest at a charge of +1, by 0.00 and 0.28 eV in PBEsol. Its other charges were started only there, and on another site its levels may differ. Of the four sites that S has, only three were calculated.", "F₂ is taken as no richer than at 1000 K and 1 bar, and all else is at 0 K.", "Only the nearest neighbours are listed, so longer bonds may be left out."], "caution": "The crystal's structure or ground state is in some doubt; see the notes after the results.", "structure": {"cell": {"a": 7.481, "b": 10.343, "c": 18.463}, "sites": [["As", "8d", 0.1215, 0.1419, 0.202], ["As", "8d", 0.1283, 0.3723, 0.7936], ["As", "8d", 0.13, 0.0904, 0.9069], ["As", "8d", 0.1363, 0.393, 0.0338], ["S", "8d", 0.1124, 0.3903, 0.5431], ["S", "8d", 0.1161, 0.0672, 0.666], ["S", "8d", 0.1339, 0.1153, 0.4487], ["S", "8d", 0.1354, 0.4175, 0.3257]], "relaxed_in": "r²SCAN+rVV10", "starting_structure": "a calculated one from the Open Quantum Materials Database"}, "values": {"host_band_gap_eV": 1.21, "stable_charges": [1, -1], "transition_levels": [{"charges": "+1/-1", "above_valence_band_eV": 0.66, "below_conduction_band_eV": 0.55}], "formation_energy_with_fermi_level_at_valence_band_top_eV": {"+1": 0.3, "-1": 1.61}, "formation_energy_with_fermi_level_in_mid_gap_eV": 0.9, "growth_for_these_energies": {"favours_the_defect": "most", "chemical_potentials_from_elements_at_0_K_eV": {"F": -3.06, "S": -0.3}, "in_equilibrium_with": ["the phases into which the crystal would decompose, in its place", "elemental As", "solid As₈S₉ from the Materials Project", "solid AsF₃ from the Materials Project"]}}, "ground_state": {"method": "r²SCAN+rVV10", "program": "our DFT code", "energy_above_hull_meV_per_atom": 24, "magnetic_order": "none"}, "notes_on_the_results": {"notes": ["Aligned by the mean electrostatic potential, HSE06's valence-band top lies 0.18 eV below r²SCAN+rVV10's, and its conduction-band bottom 0.29 eV above r²SCAN+rVV10's, whose gap is 0.74 eV with the supercell's settings. Unless it is said below, a deep level stays put while those edges move, so its depth changes by that edge's shift.", "The level (+1/−1) takes more than one electron at once (negative U), and there the charge 0 lies 0.52 eV higher by a hydrogen-like estimate.", "At a charge of +1, it has 1 As at 1.80 Å, where S had 2 As at 2.26 to 2.33 Å (of which 1 As is now 3.19 Å away), and lies 0.6 Å off the site. At a charge of −1, it has 1 As at 1.91 Å, where S had 2 As at 2.26 to 2.33 Å (of which 1 As is now 3.15 Å away), and lies 0.9 Å off the site, and one As atom has moved 1.3 Å towards the defect's site.", "These energies put the crystal 13 meV per atom above its competing phases of other formulas, which is within the functional's error, so it is taken as level with them, which narrows the chemical potentials' range or fixes them.", "The remaining notes are on the crystal's structure and ground state.", "The crystal lies 24 meV per atom above another structure of this formula, a measured one (COD 4102905) in space group P2_1/c, made of separate As₄S₄ molecules.", "At its size, the gap in r²SCAN+rVV10 is typically 20 to 40% too narrow, by our tests, and can be under half the real one."], "on_the_method": {"known_error": "Twenty donors' levels were 0.15 eV from measured ones on average, but the seven deeper than 0.1 eV were 0.4 off and the worst 1.4; formation energies were 0.5 eV off for Schottky and Frenkel pairs, nearly all in halides, and a like calculation of neutral oxygen vacancies was 0.8 eV off."}}, "run_times": {"this_property": ["Our DFT code, r²SCAN single point, 2 runs (64 atoms): 16 s (8 k-points) and 33 s (30 k-points) on 16 vCPUs (AMD EPYC).", "Our DFT code, r²SCAN single point with band energies, 5 runs (64 atoms): from 25 s (24 k-points, bands at 4 k-points) to 57 s (24 k-points, bands at 36 k-points) on 16 vCPUs (AMD EPYC), summing to 2.8 min.", "Our DFT code, HSE06 single point with band energies (64 atoms, 4 k-points, bands at 1 k-point): 9.2 min on 32 vCPUs (AMD EPYC).", "Our DFT code, r²SCAN DFPT Γ-point phonons, permittivity and Born charges with their ground state (64 atoms, 30 k-points, further k-points of its own for the field's response): 17 min on 16 vCPUs (AMD EPYC).", "pydefect, finite-size charge corrections, 13 runs: 2 to 4 s each on 4 vCPUs (AMD EPYC), summing to 41 s.", "Its runs, timed or not, include those on the perfect crystal, and any on an element, but not those behind its hull of competing phases."]}}